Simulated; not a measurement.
{"property": "structure and energy of a dislocation's core", "host": "Ir", "host_structure": "fcc", "dislocation": "1/2⟨110⟩ 60° dislocation", "burgers_vector": "1/2⟨110⟩, 2.71 Å long", "line": "⟨110⟩", "glide_plane": "{111}", "series": "The 1/2⟨110⟩ 60° dislocation by host and by form, and the dislocations of Ir.", "cell": "A periodic cell of 210 atoms, 2.7 Å long along the line, has two straight dislocations of opposite sign. Each lies 24 Å from the nearest other, and the cell was strained to cancel its mean normal stresses across the line, which leaves shear stresses of up to 2.5 GPa. Like dislocations repeat every 41 Å on a glide plane, which makes a split or spread core narrower than a lone one.", "method": "Plane-wave PAW DFT, at 0 K, with no vibrations or spin–orbit coupling. Every run has a cutoff of 330 eV (the middle of its fade, and below the program's default for many elements), with the DFT code's larger frozen core for Ir, and Gaussian smearing of 0.25 eV. PBEsol relaxed the structures, at its own lattice. The values in r²SCAN and RPBE are single points on those, scaled to each one's own volume. Each supercell's energy follows the DFT code's search for lower electronic states, magnetic ones included. Forces are under 0.005 eV/Å on a 1×1×6 k-mesh that is shifted by a quarter step. The final energies are on nine shifted meshes, of 1×1×14 in PBEsol, r²SCAN and RPBE. Their mean stands for one with 3×3 points across the line, and twice as many along it as each has.", "search": "Classical potentials, fitted to other crystals of this sort or to this one, relaxed 60 starts from elasticity, some after heating. DFT relaxed 2 of their lowest results. Only neutral cells of this period were tried.", "definition": "Energies are for each Å of one dislocation, as the mean of the two. The excess is over the same atoms in the perfect crystal, and depends on this cell. The core's energy is that less the array's anisotropic elastic energy, for unsplit dislocations with a core radius of b. So it includes the splitting, whose width this cell sets. The excess volume is the cell's over the crystal's for the same atoms, at the crystal's length along the line. It includes the change that would cancel the final meshes' mean normal stresses across the line, by linear elasticity.", "known_errors": "Three cores were compared with electron micrographs, within a check that failed on semiconductors. r²SCAN makes Al's Lomer core compact, as seen. In PBEsol, Ti's prismatic edge is 7% too narrow, and the partials of Al's 60° dislocation are 24% too far apart (18–36% by other fits, with 30% allowed). Energies, bond lengths and all other cores, including every bcc one, are unchecked. In 8 split or spread cores, a cell with about a third fewer atoms raised the core's energy by 0.02 eV/Å (13%) on average, so a lone dislocation's is probably much lower, as the cell squeezes the splitting. Those tests of size had coarser k-meshes. The structure and its widths are from the relaxation's coarse mesh. In 58 tests of r²SCAN, PBEsol and RPBE on small cells, these settings gave forces within 0.5% of those at 600 eV with the default cores.", "excess_energy_eV_per_ang": {"PBEsol": 2.134, "r²SCAN": 2.117, "RPBE": 1.905}, "agreement": "They span 0.229 eV/Å, or 11% of their mean size.", "in_PBEsol": {"core_energy_eV_per_ang": 0.325, "elastic_energy_eV_per_ang": 1.81, "prefactor_K_eV_per_ang": 1.089, "excess_volume_ang3_per_ang": 2.8, "crystal": {"lattice_ang": {"a": 3.831}, "stiffness_GPa": {"C11": 643, "C12": 255, "C44": 284}}}, "structure_in_PBEsol": {"about": "z is along the line, and y normal to {111}. The atoms nearest to a core are given as element, x, y and z in Å from its middle, and Löwdin charge in e (less the cell's mean).", "cell_ang": [[41.22, 0.0, -0.68], [1.22, 26.57, 0.7], [0.0, 0.0, 2.71]], "one of the two cores": {"atoms_unlike_the_crystal's_by_common_neighbour_analysis_in_2.71_ang_of_line": {"hcp": 7, "other": 3}, "least_and_greatest_Voronoi_volume_percent_over_the_crystal's": [-3.2, 8.1], "x_ang_at_which_the_edge_component's_slip_reaches_10_25_50_75_and_90_percent": [-10.0, -5.6, -1.5, 4.7, 9.3], "atoms": ["Ir 1.24 -0.92 0.01 -0.01", "Ir -1.00 -0.95 1.42 -0.01", "Ir -3.22 -0.97 0.09 -0.01", "Ir 3.50 -0.91 1.26 -0.01", "Ir -0.50 1.32 0.21 0.00", "Ir 1.96 1.34 1.61 0.00", "Ir -3.04 1.33 1.55 -0.01", "Ir -5.44 -0.91 1.47 -0.01", "Ir 5.76 -0.88 2.49 -0.01", "Ir 4.42 1.40 0.39 -0.01", "Ir -5.63 1.39 0.19 -0.01", "Ir -7.68 -0.77 0.13 -0.01", "Ir 8.02 -0.77 1.01 -0.01", "Ir 6.91 1.45 2.02 -0.01", "Ir -8.10 1.49 1.54 0.00", "Ir -9.96 -0.65 1.49 -0.01", "Ir 10.32 -0.66 2.27 -0.01", "Ir 9.33 1.52 0.76 0.00", "Ir -10.51 1.60 0.18 0.01", "Ir -12.26 -0.55 0.13 0.00", "Ir -0.22 -3.19 2.66 0.01", "Ir 2.04 -3.16 1.25 0.01", "Ir 12.64 -0.57 0.86 0.00", "Ir -2.48 -3.19 1.35 0.00", "Ir 4.30 -3.13 2.53 0.01", "Ir 11.72 1.61 2.14 0.00", "Ir -4.74 -3.15 0.03 0.00", "Ir 6.58 -3.05 1.09 0.01", "Ir -1.44 3.48 1.67 0.01", "Ir 1.04 3.50 0.37 0.01", "Ir -7.01 -3.05 1.41 0.00", "Ir -3.93 3.50 0.28 0.01", "Ir -12.90 1.69 1.54 0.00", "Ir 3.50 3.54 1.81 0.01", "Ir -14.58 -0.48 1.49 0.00", "Ir 8.87 -2.95 2.35 0.00", "Ir -9.28 -2.93 0.07 0.00", "Ir 14.96 -0.50 2.18 0.00", "Ir 5.99 3.58 0.63 0.01", "Ir 14.10 1.69 0.79 0.00"]}}, "run_times": ["PBEsol relaxations of a clean dipole's atoms and cell, in the DFT code, 2 runs (210 atoms): 2,695 to 3,148 s each on 16 vCPUs (AMD EPYC).", "PBEsol single point of a clean dipole, with a search for lower electronic states, in the DFT code, 9 runs (210 atoms): 52 to 63 s each on one H100.", "r²SCAN single point of a clean dipole, with a search for lower electronic states, in the DFT code, 9 runs (210 atoms): 85 to 117 s each on one H100.", "RPBE single point of a clean dipole, with a search for lower electronic states, in the DFT code, 9 runs (210 atoms): 57 to 71 s each on one H100."]}